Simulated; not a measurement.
{"formula": "AgCu2PS4", "space_group": "Pmn2_1", "property": "point defect", "of": {"defect": "interstitial Cu"}, "method": {"name": "HSE06 supercell at one k-point, with the atoms held where r²SCAN left them after a search in PBEsol, and corrected for its size", "program": "VASP 6.6.1, with our DFT code for the band gap and the permittivities, and pydefect 0.10.1 for the correction", "known_error": "This sort of defect wasn't checked systematically, but donors' levels deeper than 0.1 eV were 0.3 eV from measured ones on average, and anion vacancies' 0.5 eV."}, "notes": ["Charges from +3 to −1 were calculated, in a supercell of 64 atoms whose images lie 11.6 Å apart. There, at one mean-value k-point, away from Γ, VASP relaxed nine defect structures with PBEsol, and then, with r²SCAN, the best at each charge that the defect held. A relaxation stops, often at its first step in the second functional, once it is predicted to gain under 4 meV more in the first or 8 meV in the second, and that gain is counted. One that runs out of steps may have up to 50 meV left. The size correction (after Kumagai and Oba) uses a static permittivity of 9.3 to 9.8 by axis.", "Where Cu has a partly filled d or f shell, its levels are less sure, since its structures and spins are r²SCAN's, and a hybrid too can misplace such a shell.", "Only its likeliest places were calculated, so a lower one may have been missed. Only the nearest neighbours are listed, so longer bonds may be left out.", "The remaining notes are on the crystal's structure and ground state.", "r²SCAN puts Cu's and Ag's filled d levels too high, so such a compound's gap is typically 0.6 to 1.1 eV too narrow, and can close."], "caution": "Some of these results are doubtful; see the notes after them.", "values": {"host_band_gap_eV": 2.42, "stable_charges": [1, -1], "transition_levels": [{"charges": "+1/-1", "above_valence_band_eV": 1.79, "below_conduction_band_eV": 0.64}]}, "structure": {"cell": {"a": 7.634, "b": 6.267, "c": 6.176}, "sites": [["Ag", "2a", 0, 0.1481, 0], ["Cu", "4b", 0.2486, 0.3189, 0.501], ["P", "2a", 0, 0.813, 0.5087], ["S", "2a", 0, 0.1344, 0.5936], ["S", "2a", 0, 0.7789, 0.1741], ["S", "4b", 0.2204, 0.6624, 0.6334]], "relaxed_in": "r²SCAN", "starting_structure": "a calculated one from the Materials Project"}, "ground_state": {"method": "r²SCAN", "program": "our DFT code", "energy_above_hull_meV_per_atom": 0, "magnetic_order": "none"}, "notes_on_the_results": {"notes": ["VASP then ran HSE06 on four of the defect's structures and on the perfect cell, with the atoms held. Those are the states that were stable in r²SCAN or might become so, and the hybrid hasn't tested any other charge. The valence-band top is the perfect cell's highest level, moved by r²SCAN's step from its k-point to the true top, and the gap of 2.4 eV is HSE06's by our DFT code.", "As the Fermi level rises through the gap, the defect's charge goes from +1 to −1. (+1/−1) lies 1.79 eV above the valence-band top and 0.64 eV below the conduction-band bottom. It takes more than one electron at once (negative U), and there the charge 0 lies 0.18 eV higher.", "Counting from the valence-band top, the study from r²SCAN's energies, in the same gap, has (+1/−1) at 1.69 eV.", "At a charge of +1, it has 3 S at 2.23 to 2.49 Å, 2 Cu at 2.51 to 2.66 Å and 1 Ag at 2.66 Å. At a charge of −1, it has 3 S at 2.19 to 2.46 Å, 1 Cu at 2.49 Å and 1 P at 2.60 Å, and one S atom has moved 1.0 Å off its site.", "HSE06 often makes so wide a gap too narrow, by a few tenths of an eV or, in the widest, by over 2 eV, so levels may lie further from one edge or both than is given, and one just inside the true gap may be missed."]}, "run_times": {"this_property": ["Our DFT code, r²SCAN single point (16 atoms, 36 k-points): 14 s on 4 vCPUs (AMD EPYC).", "Our DFT code, HSE06 single point with band energies (16 atoms, 36 k-points, bands at 4 k-points): 96 s on 16 vCPUs (AMD EPYC).", "Our DFT code, r²SCAN single point with band energies (16 atoms, 64 k-points, bands at 4 k-points): 18 s on 4 vCPUs (AMD EPYC).", "Our DFT code, r²SCAN DFPT Γ-point phonons, permittivity and Born charges with their ground state (16 atoms, 54 k-points, 54-point k-mesh for the density and further k-points of its own for the field's response): 81 s on 16 vCPUs (AMD EPYC).", "pydefect, finite-size charge corrections, 19 runs: 2 to 3 s each on 4 vCPUs, summing to 40 s.", "Its runs, timed or not, include those on the perfect crystal, and the semilocal search for the defect's structures."]}}